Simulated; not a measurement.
{"formula": "Hf6SnC", "space_group": "R-3", "property": "relaxed structure and formation energy", "method": {"name": "r²SCAN", "program": "dft", "known_error": "On alloys and other crystals with few anions or none in our tests, it missed measured formation enthalpies by 0.05 eV per atom and volumes by 1.5% on average. Its competing phases and elements may have used any of our builds. Put on one zero, their energies agreed within 0.13 meV per atom in nine of ten, but about one magnetic run in fifty ended in another state."}, "notes": ["A learned potential took the relaxation's first steps, and DFT finished it. No distortion of lower symmetry was looked for, except any that an order of spins or orbitals brings, so the crystal may be unstable against one.", "The values with spin–orbit coupling rest on a further run, with no atom moved. All the others leave it out.", "The hull is built from a list of measured and predicted phases of these elements, in the same method. Most of those were relaxed by a learned potential and then loosely by DFT, which in a few left the potential's cell as it was.", "In our tests the cohesive energies of 22 transition metals missed by 0.4 eV per atom on average, and a compound carries its elements' errors in proportion.", "The states at the Fermi level are averaged over about 0.1 eV.", "Our list of phases has no other structure of this formula, so none was compared.", "r²SCAN puts grey tin, the reference for Sn, about 0.1 eV per atom too far below white tin, the metal (against the real difference in Mehl et al., arXiv:2010.07168). So a metal's formation energy can be about 0.1 eV too high for each Sn atom, as our fit to measured intermetallics also finds, with a wide scatter. That changes its energy above the hull only where elemental Sn is a competing phase."], "structure": {"cell": {"a": 8.565, "c": 7.589}, "sites": [["Hf", "18f", 0.0829, 0.2516, 0.6574], ["Sn", "3a", 0, 0, 0], ["C", "3b", 0, 0, 0.5]], "relaxed_in": "r²SCAN", "before_relaxation": {"source": "a calculated one from the Alexandria database", "space_group": "R-3", "cell": {"a": 8.579, "c": 7.636}, "sites": [["Hf", "18f", 0.0785, 0.2502, 0.6582], ["Sn", "3a", 0, 0, 0], ["C", "3b", 0, 0, 0.5]]}}, "values": {"formation_energy_eV_per_atom": -0.373, "energy_above_hull_meV_per_atom": 76, "cohesive_energy_eV_per_atom": 6.5, "band_gap_eV": 0.0, "states_at_fermi_level_per_eV_per_atom": 0.61, "unenhanced_sommerfeld_coefficient_mJ_per_K2_per_mol_of_atoms": 1.44, "density_g_per_cm3": 12.42, "volume_Å3_per_atom": 20.09, "magnetic_order": "none", "formation_energy_with_spin_orbit_eV_per_atom": -0.375, "band_gap_with_spin_orbit_eV": 0.0, "states_at_fermi_level_with_spin_orbit_per_eV_per_atom": 0.61, "dimensions_of_bonding": 3, "is_polar": false, "nearest_neighbours_Å": {"Hf–C": 2.25, "Hf–Sn": 3.1}, "neighbours": {"Hf": "1 C at 2.25 Å, 10 Hf (9 at 3.02 to 3.30 and 1 at 3.77 Å) and 2 Sn at 3.10 and 3.22 Å", "Sn": "12 Hf (6 at 3.10 and 6 at 3.22 Å) [cuboctahedron]", "C": "6 Hf at 2.25 Å [CHf₆ octahedron, angles 86 to 94°]"}, "lowest_mixture_of_other_formulas": [{"formula": "Hf3SnC", "space_group": "Cmcm", "share_of_atoms": 0.625, "formation_energy_eV_per_atom": -0.719, "structure_is_from": "OQMD"}, {"formula": "Hf", "share_of_atoms": 0.375}], "energy_above_that_mixture_meV_per_atom": 76}, "notes_on_the_results": {"notes": ["The formation energy is relative to hcp Hf, grey Sn and graphite.", "No lower state came from starting with parallel or opposed spins."]}, "run_times": {"relaxation_and_ground_state": ["The learned potential PET-MAD, first guess at the structure, which DFT may not use (8 atoms): 17 s on 4 vCPUs (AMD EPYC).", "r²SCAN single point, 8 runs (8 atoms): from 14 s (250 k-points, light settings) to 45 s (176 k-points, spin-polarised, light settings) on 4 vCPUs, summing to 3.3 min.", "r²SCAN single point, 4 runs (spin-polarised, light settings): from 8 s (16 atoms, 5×5×5 k-mesh) to 20 s (8 atoms, 176 k-points) on 16 vCPUs (AMD EPYC), summing to 49 s.", "r²SCAN relaxation (8 atoms, 275 k-points, 6 steps): 13 s on 16 vCPUs (AMD EPYC).", "r²SCAN single point with band energies (8 atoms, 7×7×7 k-mesh, bands at 222 k-points): 10 s on 16 vCPUs (AMD EPYC).", "r²SCAN single point with density of states (8 atoms, 128 k-points, 1,024-point k-mesh for the density of states): 8 s on 16 vCPUs (AMD EPYC).", "r²SCAN+SOC single point with density of states (8 atoms, 128 k-points, 1,024-point k-mesh for the density of states): 29 s on 16 vCPUs (AMD EPYC).", "Together these used 44 vCPU-minutes."]}}